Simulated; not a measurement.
{"formula": "Ag3Cd2PuO6", "space_group": "C2/m", "property": "magnetic ground state among collinear orders", "method": {"name": "r²SCAN", "program": "dft", "known_error": "On compounds of Ce, Yb and the actinides in our tests, it told rightly whether a magnet has a net moment or is an antiferromagnet in 29 of 41, and gave moments to 30 of 43 that have no magnetic order."}, "notes": ["The moments are spins alone, and a site's is that within a sphere whose radius is about 0.4 of its atom's shortest bond.", "A label such as O1 counts that element's sites, in the structure's order.", "The values with spin–orbit coupling rest on a further run, with no atom moved and the spins started along c. All the others leave it out. A small change in an actinide's spin doesn't show that the coupling matters little.", "A partly filled 5f shell has several states in r²SCAN, and a calculation can end in one that is up to 0.1 eV per atom above the lowest, with another gap and another ranking of the magnetic orders.", "The moments on plutonium are the spins alone, without the orbital moment, which opposes the spin and is usually as large or larger. The real moments on plutonium, and their order, may be quite different, or they may vanish.", "The fillings of the 5f orbitals in these states weren't compared, so some of the difference between them may not be a coupling of the spins.", "r²SCAN puts the filled 5f levels of plutonium too high and the empty ones too low, so the real gap may be much wider than r²SCAN's, as it was by 1.5 to 2 eV in our tests of three dioxides."], "caution": "Some of these results are doubtful; see the notes after them.", "structure": {"cell": {"a": 5.87, "b": 10.188, "c": 6.663, "beta": 107.3}, "sites": [["Ag", "2a", 0, 0, 0], ["Ag", "4g", 0, 0.3452, 0], ["Cd", "4h", 0, 0.1667, 0.5], ["Pu", "2d", 0, 0.5, 0.5], ["O", "4i", 0.1266, 0, 0.3232], ["O", "8j", 0.0969, 0.3431, 0.3236]], "relaxed_in": "r²SCAN", "starting_structure": "a calculated one from the Alexandria database"}, "values": {"magnetic_order": "antiferromagnetic", "kind_of_order_is_decided_in_this_method": true, "net_moment_μB_per_formula_unit": 0.0, "site_moments_μB": {"Pu": [2.81, -2.81], "O1": [0.03, -0.03], "O2": [0.03, -0.03]}, "with_spin_orbit": {"sizes_of_spin_moments_μB": {"Pu": 2.62}}, "without_it_on_the_same_k_points": {"sizes_of_spin_moments_μB": {"Pu": 2.81}}, "list_of_orders": [{"order": "spins opposed in 2/3 of the Pu–Pu pairs at 5.88 Å, all at 6.66 Å and none at 7.46 Å", "energy_meV_per_magnetic_atom": -55}, {"order": "the ground state's order (spins opposed in 2/3 of the Pu–Pu pairs at 5.88 Å, none at 6.66 Å and all at 7.46 Å)", "energy_meV_per_magnetic_atom": -55}, {"order": "spins opposed in 2/3 of the Pu–Pu pairs at 5.88 Å, all at 6.66 Å and all at 7.46 Å", "energy_meV_per_magnetic_atom": -0.5}, {"order": "spins opposed in 2/3 of the Pu–Pu pairs at 5.88 Å, none at 6.66 Å and none at 7.46 Å", "energy_meV_per_magnetic_atom": -0.1}, {"order": "parallel spins", "energy_meV_per_magnetic_atom": 0}]}, "ground_state": {"method": "r²SCAN", "program": "dft", "energy_above_hull_meV_per_atom": 20}, "notes_on_the_results": {"notes": ["By their coarse meshes of k-points, the list's energies can be several meV off.", "Spins are opposed in 2/3 of the Pu–Pu pairs at 5.88 Å and in none at 6.66 Å. The spins form alternating (110) layers, 4.9 Å apart.", "This is the lowest state found from seven collinear starts. The list's distances and energies, per Pu, are from rougher runs with fewer k-points, on the structure relaxed from parallel spins. With the full k-points, and relaxed only where that promised a gain, this state lies 55 meV per Pu below parallel spins. Relaxing this order promised next to no gain, so its structure is the one to which the parallel start relaxed. The list leaves out further states, from +0.4 up.", "The ground state's band edges weren't searched for again with spin–orbit coupling, so its gap with that may be too wide."]}}